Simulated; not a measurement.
{"formula": "Sr4Tc3O10", "space_group": "I4/mmm", "property": "relaxed structure and formation energy", "method": {"name": "r²SCAN", "program": "dft", "known_error": "On oxides and halides in our tests, it missed measured formation enthalpies by 0.07 eV per atom and volumes by 1% on average. Its competing phases and elements may have used any of our builds. Put on one zero, their energies agreed within 0.13 meV per atom in nine of ten, but about one magnetic run in fifty ended in another state."}, "notes": ["A learned potential took the relaxation's first steps, and DFT finished it. No distortion of lower symmetry was looked for, except any that an order of spins or orbitals brings, so the crystal may be unstable against one.", "The hull is built from a list of measured and predicted phases of these elements, in the same method. Most of those were relaxed by a learned potential and then loosely by DFT, which in a few left the potential's cell as it was.", "In our tests the cohesive energies of 22 transition metals missed by 0.4 eV per atom on average, and a compound carries its elements' errors in proportion.", "The density takes Tc's mass number as 98.", "A label such as Sr1 counts that element's sites, in the structure's order.", "The formation energy is relative to fcc Sr (ferromagnetic in r²SCAN, unlike the real metal; the moments lower that metal by about 8 meV per Sr atom), hcp Tc and O₂ molecules.", "Our list of phases has no other structure of this formula, so none was compared.", "Technetium has no stable isotope, so this crystal is radioactive.", "Its gap is called direct or indirect in the zone of the magnetic cell, which is twice as large as the crystal's primitive cell and folds its bands.", "r²SCAN can choose the wrong magnetic order, or give one to a crystal that really has none."], "caution": "Some of these results are doubtful; see the notes after them.", "values": {"formation_energy_eV_per_atom": -2.506, "energy_above_hull_meV_per_atom": 2, "cohesive_energy_eV_per_atom": 5.7, "band_gap_eV": 1.49, "gap_is_direct": false, "least_direct_gap_eV": 1.69, "density_g_per_cm3": 6.01, "volume_Å3_per_atom": 13.07, "magnetic_order": "antiferromagnetic", "kind_of_order_is_decided_in_this_method": true, "net_moment_μB_per_formula_unit": 0.0, "dimensions_of_bonding": 3, "is_polar": false, "nearest_neighbours_Å": {"Tc–O": 1.98, "Sr–O": 2.44}, "neighbours": {"Sr1": "9 O (1 at 2.44, 4 at 2.67 and 4 at 2.80 Å)", "Sr2": "12 O (4 at 2.78, 4 at 2.79 and 4 at 2.83 Å) [SrO₁₂ cuboctahedron]", "Tc1 and Tc2": "6 O at 1.98 to 2.02 Å [TcO₆ octahedron]", "O1, O2 and O4": "2 Tc at 1.98 to 2.02 Å (179 to 180° apart) and 4 Sr at 2.67 to 2.83 Å", "O3": "1 Tc at 2.01 Å and 5 Sr (1 at 2.44 and 4 at 2.80 Å)"}, "shortest_distances_of_other_pairs_Å": {"Sr–Tc": 3.31, "Sr–Sr": 3.82, "Tc–Tc": 3.95}, "lowest_mixture_of_other_formulas": [{"formula": "Sr3Tc2O7", "space_group": "I4/mmm", "share_of_atoms": 0.706, "formation_energy_eV_per_atom": -2.541, "structure_is_by_analogy": true}, {"formula": "SrTcO3", "space_group": "Imma", "share_of_atoms": 0.294, "formation_energy_eV_per_atom": -2.427, "structure_is_from": "the Materials Project"}], "energy_above_that_mixture_meV_per_atom": 2}, "structure": {"cell": {"a": 3.951, "c": 28.477}, "sites": [["Sr", "4e", 0, 0, 0.2969], ["Sr", "4e", 0, 0, 0.4311], ["Tc", "2a", 0, 0, 0], ["Tc", "4e", 0, 0, 0.1407], ["O", "4c", 0, 0.5, 0], ["O", "4e", 0, 0, 0.0698], ["O", "4e", 0, 0, 0.2113], ["O", "8g", 0, 0.5, 0.1399]], "relaxed_in": "r²SCAN", "before_relaxation": {"source": "a calculated one from the Alexandria database", "space_group": "I4/mmm", "cell": {"a": 3.952, "c": 29.023}, "sites": [["Sr", "4e", 0, 0, 0.2959], ["Sr", "4e", 0, 0, 0.4311], ["Tc", "2a", 0, 0, 0], ["Tc", "4e", 0, 0, 0.1404], ["O", "4c", 0, 0.5, 0], ["O", "4e", 0, 0, 0.0691], ["O", "4e", 0, 0, 0.2117], ["O", "8g", 0, 0.5, 0.1398]]}}, "notes_on_the_results": {"notes": ["Through its 9 O, Sr1 shares faces with 5 Sr and 4 Tc, edges with 4 Sr, and corners with 8 Sr and 1 Tc. Through its 12 O, Sr2 shares faces with 6 Sr and 8 Tc, and corners with 12 Sr. Through its 6 O, Tc1 shares faces with 8 Sr, and corners with 6 Tc (Tc–O–Tc 180°). Through its 6 O, Tc2 shares faces with 8 Sr, and corners with 1 Sr and 5 Tc (Tc–O–Tc 179 to 180°).", "Without a U, the gap in r²SCAN of a compound with moments on an open d shell can be several times too narrow."]}, "run_times": {"relaxation_and_ground_state": ["The learned potential PET-MAD, first guess at the structure, which DFT may not use (17 atoms): 14 s on 4 vCPUs (AMD EPYC).", "r²SCAN single point, 8 runs (17 atoms): from 11 s (81 k-points, light settings) to 41 s (200 k-points, spin-polarised, light settings) on 4 vCPUs (Intel Xeon), summing to 3.4 min.", "r²SCAN single point, 8 runs (spin-polarised): from 11 s (34 atoms, 50 k-points, light settings) to 37 s (17 atoms, 400 k-points) on 16 vCPUs (Intel Xeon), summing to 3.3 min.", "r²SCAN relaxation, 2 runs (spin-polarised): 25 s (34 atoms, 20 k-points, 6 steps) and 54 s (17 atoms, 200 k-points, 11 steps) on 16 vCPUs (Intel Xeon).", "r²SCAN single point with band energies, 2 runs (34 atoms, 96 k-points, spin-polarised): 74 s (bands at 43 k-points) and 82 s (bands at 45 k-points) on 16 vCPUs (Intel Xeon).", "Together these used 2.2 vCPU-hours."]}}